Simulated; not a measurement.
{"formula": "Mg2Rh5GaB2", "space_group": "P4/mbm", "property": "pair of antisites", "of": {"defect": "Ga and Mg on each other's sites", "charge": 0}, "method": {"name": "r²SCAN supercell, relaxed in a fixed cell", "program": "dft", "known_error": "It wasn't checked against measurement; in our tests larger cells changed it by up to 0.52 eV, and may change it by more where the two atoms aren't neighbours or leave their sites."}, "notes": ["Two nearby atoms of unlike elements, from among B, Ga, Mg and Rh, were exchanged in a supercell of 80 atoms that repeats every 11.0 Å, and all atoms were relaxed in the fixed cell.", "An element's sites are numbered in the order in which the structure lists them."], "values": {"energy_to_exchange_two_nearby_atoms_eV": 1.47}, "structure": {"cell": {"a": 9.333, "c": 2.91}, "sites": [["Mg", "4g", 0.1758, 0.6758, 0], ["Rh", "2c", 0, 0.5, 0.5], ["Rh", "8j", 0.0711, 0.2152, 0.5], ["Ga", "2a", 0, 0, 0], ["B", "4g", 0.3736, 0.8736, 0]], "relaxed_in": "r²SCAN", "starting_structure": "a calculated one from the Materials Cloud three-dimensional crystals database, as copied in the data set Massive Atomic Diversity"}, "ground_state": {"method": "r²SCAN", "program": "dft", "energy_above_hull_meV_per_atom": 0, "magnetic_order": "none"}, "notes_on_the_results": {"notes": ["The cheapest pair that stays exchanged is Ga–Mg (3.44 Å), whose exchange takes 1.47 eV.", "The mean distance to the atoms that were nearest to each site goes from 2.57 to 2.61 Å with Mg on Ga's site (8 Rh) and from 2.83 to 2.82 Å with Ga on Mg's site (2 Mg, 10 Rh and 3 B, which end at 2.61 to 3.05 Å).", "A learned potential (PET-OMat) gave DFT its first guesses, and found no other low minimum by pushing the atoms around this pair, leaving aside any in which it goes back. Also relaxed: B–Mg (3.91 Å), 4.31 eV higher; B–Mg (4.08 Å), 4.42 eV higher; B–Mg (2.61 Å), 4.96 eV higher. Part of that comparison is only on the relaxation's coarser k-points. B–Rh2 (2.14 Å), B–Rh1 (2.21 Å), B–Mg (2.86 Å), B–Rh2 (4.64 Å) and B–Rh1 (4.67 Å) don't count, since on relaxing one of the two atoms goes back to its own site, or to another site of its element, or a like atom takes the site that it left. Further pairs were relaxed only with that potential, which puts Mg–Rh2 (2.80 Å), Mg–Rh2 (2.91 Å), Mg–Rh1 (2.74 Å) and 6 more higher, though it can misrank them."]}, "run_times": {"this_property": ["The learned potential PET-OMat, relaxations of a supercell with an antisite pair, 2 runs (80 atoms): 79 s (11 defect positions) and 82 s (7 defect positions) on 16 vCPUs (AMD EPYC).", "r²SCAN relaxation in a fixed cell, 11 runs (80 atoms, 3×3×3 k-mesh): from 85 s (6 steps) to 11 min (17 steps) on 16 vCPUs, summing to 43 min.", "r²SCAN single point, 22 runs: from 35 s (20 atoms, 576 k-points) to 8.5 min (80 atoms, 144 k-points) on 16 vCPUs, summing to 76 min.", "r²SCAN single point (20 atoms, 108 k-points): 15 s on 4 vCPUs (Intel Xeon).", "Together these used 32 vCPU-hours.", "Its runs, timed or not, include those on the perfect crystal."]}}